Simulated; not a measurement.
{"material": "amorphous Ti₄₃Nb₂₉Si₂₈ oxide", "nominal_atomic_percent": {"Nb": 9.22, "O": 68.2, "Si": 8.9, "Ti": 13.67}, "how_its_cells_were_made": "The learned potential PET-MAD-S 1.6 cooled 6 melts of about 101 atoms (starting temperature 3800 to 4200 K) at 84 to 93 K/ps, with its pressure corrected to DFT's, to 45% of their starting temperature, and then to 300 K in a few ps. VASP, in r²SCAN+rVV10 without spin, then relaxed each glass's atoms and volume at 0 K. Springs kept the hot anions from pairing. So fast a quench leaves more disorder than a real glass has, and the composition may really crystallise or unmix.", "cell": "Number 4 of 6. One cell's values scatter about the glass's.", "atoms_in_the_cell": {"Nb": 10, "O": 71, "Si": 9, "Ti": 14}, "structure": {"method": "A learned potential's quench, last relaxed in r²SCAN+rVV10 by our DFT code.", "cubic_cell_side_angstrom": 11.151, "positions_angstrom": {"Nb": [[9.52, 6.17, 5.21], [1.88, 5.37, 4.66], [5.77, 5.32, 5.6], [5.37, 8.5, 7.67], [8.85, 3.48, 8.65], [4.46, 7.63, 10.78], [5.56, 9.55, 2.69], [2.95, 0.85, 8.01], [10.91, 10.38, 1.87], [7.17, 5.0, 11.06]], "O": [[6.73, 11.04, 2.48], [7.42, 4.42, 7.91], [5.31, 9.29, 9.39], [1.46, 0.06, 1.37], [3.76, 9.05, 3.1], [9.66, 8.75, 1.81], [0.93, 4.32, 6.06], [6.51, 1.16, 5.05], [6.75, 8.11, 2.82], [10.38, 4.19, 1.61], [4.79, 1.71, 8.23], [2.83, 0.67, 3.53], [1.65, 2.16, 8.01], [9.72, 9.28, 7.48], [0.35, 6.6, 1.0], [1.8, 9.21, 5.15], [7.56, 5.59, 5.33], [9.07, 2.18, 10.05], [9.77, 4.14, 4.56], [9.14, 8.88, 10.05], [4.48, 4.62, 8.47], [4.12, 4.42, 1.17], [5.5, 2.52, 2.84], [1.54, 7.52, 7.3], [0.21, 6.36, 4.75], [10.43, 11.13, 9.32], [4.17, 0.06, 1.44], [3.01, 3.51, 4.22], [9.69, 2.71, 7.11], [5.94, 0.51, 10.44], [0.36, 8.95, 0.06], [3.09, 6.75, 0.5], [4.04, 7.32, 8.9], [3.34, 5.44, 5.99], [8.45, 2.4, 3.06], [1.45, 4.9, 2.83], [10.84, 4.23, 8.83], [6.29, 3.68, 10.18], [7.28, 2.04, 8.25], [5.93, 6.46, 10.86], [2.83, 2.35, 1.57], [5.38, 9.0, 0.76], [9.92, 5.9, 7.0], [3.82, 8.75, 6.66], [1.51, 4.33, 0.3], [8.02, 10.38, 5.73], [10.55, 10.9, 3.45], [1.92, 5.19, 8.63], [8.48, 6.84, 0.61], [0.63, 1.78, 5.03], [2.02, 10.32, 7.57], [5.37, 6.64, 6.92], [3.39, 1.09, 6.15], [0.47, 2.05, 10.43], [5.66, 9.83, 4.62], [3.32, 0.19, 9.75], [7.91, 10.68, 8.73], [9.05, 6.1, 3.18], [9.96, 0.46, 0.73], [8.72, 4.91, 10.08], [5.75, 10.59, 7.1], [5.6, 3.65, 6.26], [7.23, 8.36, 7.17], [2.63, 7.0, 4.03], [1.3, 8.79, 2.55], [7.48, 4.48, 1.69], [9.06, 8.02, 5.24], [5.14, 5.23, 3.79], [3.06, 3.05, 10.09], [3.04, 9.1, 11.05], [10.85, 6.89, 9.53]], "Si": [[9.35, 10.0, 8.9], [2.78, 0.75, 1.92], [2.17, 8.92, 6.73], [2.97, 3.53, 0.45], [10.27, 1.16, 10.45], [0.6, 5.06, 1.46], [2.37, 8.57, 3.78], [8.53, 9.01, 6.42], [6.45, 10.8, 5.62]], "Ti": [[1.77, 8.14, 0.81], [0.3, 6.05, 8.14], [10.77, 3.1, 5.73], [8.99, 4.12, 2.73], [1.26, 3.34, 9.43], [8.41, 7.54, 2.26], [2.43, 1.81, 4.84], [3.45, 5.85, 7.81], [6.91, 1.5, 3.31], [10.07, 7.7, 11.01], [4.56, 10.6, 10.86], [4.35, 3.87, 2.9], [5.81, 3.36, 8.21], [6.42, 0.53, 8.68]]}}, "density": {"method": "The volume that VASP's r²SCAN+rVV10 gave after the learned potential's quench.", "known_error": "It was 4% from the measured density (root mean square) in 45 oxide glasses and dense films.", "g_per_cm3": 3.58}, "thermal_conductivity": {"method": "Calculated by the harmonic theory of Allen and Feldman, in r²SCAN+rVV10 without spin, by our plane-wave PAW DFT code. That relaxed the cell's atoms again at its volume, to 0.003 eV/Å, and found its force constants by perturbation theory, at 500 eV and Γ. They were interpolated to 4×4×4 wavevectors, with the long-ranged forces of the Born charges. A mode's diffusivity sums its couplings to the others by the heat flux, and we gave that sum's delta function a Gaussian's standard deviation of 1.2 meV, which is four spacings of the lower half of the modes. The modes have Bose–Einstein statistics, and the structure is frozen at every temperature. Anharmonicity, the long free paths of sound waves, any electrons' heat and a film's interfaces are left out.", "known_error": "It usually reads low, and it failed its check on films. For about 55 bulk oxide glasses at room temperature, it gave a median 0.8 of the measured value, and 0.65 to 1.1 for eight in ten. About a quarter of those were measured as diffusivities, which we multiplied by our own heat capacities. For 19 oxide and nitride films the median was 0.8 too, but that range was 0.5 to 1.6, and it predicted the changes between one laboratory's films no better than assuming none. In–Zn and In–Ga–Zn oxides read 0.45 to 0.75, and no oxide of Hf or Zr could be checked. Other temperatures are nearly unchecked, and the cold values can be much lower still, as Si₃N₄'s was at 100 K.", "at_300_k_w_per_m_k": 0.827, "along_x_y_and_z_at_300_k_w_per_m_k": [0.843, 0.821, 0.817], "by_temperature_w_per_m_k": {"100 K": 0.417, "150 K": 0.573, "200 K": 0.683, "250 K": 0.765, "300 K": 0.827, "400 K": 0.911, "500 K": 0.962, "600 K": 0.994}}, "dielectric_response": {"method": "Perturbation theory in r²SCAN+rVV10 by our DFT code, on a shifted 2×2×2 mesh, with the ions' part from the harmonic modes at Γ. One soft mode can dominate that part in a cell.", "known_error": "These weren't themselves checked against measurements. In 356 oxide cells both constants were a median 2% above those of a method in VASP, whose static constant erred by about 25% against measured oxides. That one was 1.6 to 1.8 times too high for five of nine films with much La or Zr, and only 0.4 to 0.6 of the four highest measured constants, those of Nb₂O₅, SrTa₂O₆, LaLuO₃ and a bismuth borate.", "electronic_dielectric_constant": 4.06, "static_dielectric_constant": 16.7, "mean_born_charges_e": {"Nb": 6.02, "O": -2.31, "Si": 3.93, "Ti": 4.89}}, "run_times": ["r²SCAN+rVV10 relaxation, perturbation theory with a field and Allen–Feldman sums in our DFT code (104 atoms): 610 s on 16 vCPUs (AMD EPYC)."]}